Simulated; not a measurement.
{"formula": "Ca2Au3Al4Ge2", "space_group": "Cmmm", "property": "relaxed structure and formation energy", "method": {"name": "r²SCAN", "program": "our DFT code", "known_error": "On alloys and other crystals with few anions or none in our tests, it missed measured formation enthalpies by 0.05 eV per atom and volumes by 1.5% on average. Its competing phases and elements may have used one too. Put on one zero, their energies agreed within 0.13 meV per atom in nine of ten, but about one magnetic run in fifty ended in another state."}, "notes": ["A learned potential took the relaxation's first steps, and DFT finished it. No distortion of lower symmetry was looked for, except any that an order of spins or orbitals brings, so the crystal may be unstable against one.", "The values with spin–orbit coupling rest on a further run, with no atom moved. All the others leave it out. In our tests on six compounds, our DFT code and VASP differed by 0.01 eV per atom on average in the coupling's effect on the formation energy.", "The hull is built from a list of measured and predicted phases of these elements, in the same method. Most of those were relaxed by a learned potential and then loosely by DFT, which in a few left the potential's cell as it was.", "In our tests the cohesive energies of 22 transition metals missed by 0.4 eV per atom on average, and a compound carries its elements' errors in proportion.", "The states at the Fermi level are averaged over about 0.1 eV.", "A label such as Au1 counts that element's sites, in the structure's order.", "The formation energy is relative to fcc Ca, fcc Au, fcc Al and diamond Ge.", "Our list of phases has no other structure of this formula, so none was compared."], "values": {"formation_energy_eV_per_atom": -0.633, "energy_above_hull_meV_per_atom": 0, "cohesive_energy_eV_per_atom": 3.96, "band_gap_eV": 0.0, "states_at_fermi_level_per_eV_per_atom": 0.3, "unenhanced_sommerfeld_coefficient_mJ_per_K2_per_mol_of_atoms": 0.7, "density_g_per_cm3": 6.93, "volume_Å3_per_atom": 20.13, "magnetic_order": "none", "formation_energy_with_spin_orbit_eV_per_atom": -0.664, "band_gap_with_spin_orbit_eV": 0.0, "states_at_fermi_level_with_spin_orbit_per_eV_per_atom": 0.29, "dimensions_of_bonding": 3, "is_polar": false, "nearest_neighbours_Å": {"Ge–Ge": 2.5, "Au–Ge": 2.52, "Au–Al": 2.57, "Ca–Ge": 3.21}, "neighbours": {"Ca": "6 Ge (4 at 3.21 and 2 at 3.34 Å), 4 Au at 3.28 Å and 4 Al (2 at 3.50 and 2 at 3.57 Å)", "Au1": "8 Al (4 at 2.58 and 4 at 2.61 Å) [cube]", "Au2": "1 Ge at 2.52 Å, 4 Al (2 at 2.57 and 2 at 2.59 Å) and 4 Ca at 3.28 Å", "Al1": "4 Au (2 at 2.58 and 2 at 2.59 Å), 5 Al (4 at 2.99 and 1 at 3.05 Å) and 2 Ca at 3.50 Å", "Al2": "4 Au (2 at 2.57 and 2 at 2.61 Å), 5 Al (1 at 2.97 and 4 at 2.99 Å) and 2 Ca at 3.57 Å", "Ge": "2 Ge at 2.50 Å, 1 Au at 2.52 Å and 6 Ca (4 at 3.21 and 2 at 3.34 Å)"}, "lowest_mixture_of_other_formulas": [{"formula": "CaAuGe", "space_group": "Pnma", "share_of_atoms": 0.316, "formation_energy_eV_per_atom": -0.788, "structure_is_from": "the Materials Project"}, {"formula": "Ca4Au9Al13", "space_group": "P-6m2", "share_of_atoms": 0.249, "formation_energy_eV_per_atom": -0.639, "structure_is_by_analogy": true}, {"formula": "AuAl2", "space_group": "Fm-3m", "share_of_atoms": 0.244, "formation_energy_eV_per_atom": -0.483, "structure_is_from": "the Materials Project"}, {"formula": "CaAl2Ge2", "space_group": "P-3m1", "share_of_atoms": 0.191, "formation_energy_eV_per_atom": -0.481, "structure_is_from": "the Materials Project"}], "energy_above_that_mixture_meV_per_atom": -16}, "structure": {"cell": {"a": 4.167, "b": 24.799, "c": 4.286}, "sites": [["Ca", "4i", 0, 0.1748, 0], ["Au", "2a", 0, 0, 0], ["Au", "4j", 0, 0.3796, 0.5], ["Al", "4i", 0, 0.4384, 0], ["Al", "4j", 0, 0.0598, 0.5], ["Ge", "4j", 0, 0.2779, 0.5]], "relaxed_in": "r²SCAN", "before_relaxation": {"source": "a calculated one, made by putting other elements into a structure from the Materials Project or the Crystallography Open Database and relaxing it with the learned potential PET-OMat", "space_group": "Cmmm", "cell": {"a": 4.21, "b": 24.99, "c": 4.307}, "sites": [["Ca", "4i", 0, 0.1748, 0], ["Au", "2a", 0, 0, 0], ["Au", "4j", 0, 0.3805, 0.5], ["Al", "4i", 0, 0.4386, 0], ["Al", "4j", 0, 0.0597, 0.5], ["Ge", "4j", 0, 0.2778, 0.5]]}}, "notes_on_the_results": {"notes": ["No moments survive from a start with parallel spins."]}, "run_times": {"relaxation_and_ground_state": ["The learned potential PET-MAD, first guess at the structure, which DFT may not use (11 atoms): 14 s on 4 vCPUs (AMD EPYC).", "Our DFT code, r²SCAN single point, 3 runs (11 atoms): from 13 s (60 k-points, spin-polarised) to 19 s (160 k-points, spin-polarised, light settings) on 4 vCPUs (AMD EPYC), summing to 49 s.", "Our DFT code, r²SCAN single point (11 atoms, 480 k-points): 10 s on 16 vCPUs (AMD EPYC).", "Our DFT code, r²SCAN relaxation (11 atoms, 243 k-points, 5 steps): 12 s on 16 vCPUs (AMD EPYC).", "Our DFT code, r²SCAN single point with band energies (11 atoms, 200 k-points, bands at 179 k-points): 19 s on 16 vCPUs (AMD EPYC).", "Our DFT code, r²SCAN single point with density of states (11 atoms, 100 k-points, 800-point k-mesh for the density of states): 14 s on 16 vCPUs (AMD EPYC).", "Our DFT code, r²SCAN+SOC single point with density of states (11 atoms, 100 k-points, 800-point k-mesh for the density of states): 37 s on 16 vCPUs (AMD EPYC).", "Together these used 29 vCPU-minutes."]}}